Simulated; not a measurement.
{"formula": "Sr2Ni4GaGe3", "space_group": "P-4m2", "property": "plasma frequency and Fermi velocity", "method": {"name": "r²SCAN", "program": "The DFT code and BoltzTraP2 26.3.1", "known_error": "In our tests on 28 metals, its plasma frequencies missed the measured ones by 13% in the median and were mostly too high, most of all in the magnets Fe and FeSn, at 1.7 and 2.6 times the measured."}, "notes": ["BoltzTraP2 interpolated the bands from 126 irreducible k-points. The sums over the Fermi surface are at 300 K, without spin–orbit coupling. The plasma frequency is Drude's, unscreened. All electrons are taken to have one mean free path λ, which isn't calculated. Correlations that make electrons heavier are left out."], "values": {"plasma_frequency_eV": 4.22, "rms_fermi_velocity_1e5_m_per_s": 4.35, "resistivity_times_mean_free_path_1e-16_ohm_m2": 12.5, "lowest_plasma_frequency_eV": 3.13, "highest_plasma_frequency_eV": 4.67, "resistivity_times_mean_free_path_along_best_axis_1e-16_ohm_m2": 10.0, "resistivity_times_mean_free_path_along_worst_axis_1e-16_ohm_m2": 24.6}, "structure": {"cell": {"a": 4.19, "c": 9.841}, "sites": [["Sr", "2g", 0, 0.5, 0.2477], ["Ni", "1a", 0, 0, 0], ["Ni", "1b", 0.5, 0.5, 0], ["Ni", "2g", 0, 0.5, 0.6269], ["Ga", "1c", 0.5, 0.5, 0.5], ["Ge", "1d", 0, 0, 0.5], ["Ge", "2g", 0, 0.5, 0.8809]], "relaxed_in": "r²SCAN", "starting_structure": "a calculated one from the Alexandria database"}, "ground_state": {"method": "r²SCAN", "program": "dft", "energy_above_hull_meV_per_atom": 38, "magnetic_order": "none"}, "notes_on_the_results": {"notes": ["The plasma frequency is 4.67 eV in the ab plane and 3.13 along c, with a root mean square of 4.22. On their own k-mesh, these sums have 0.62 states per eV and atom at the Fermi level.", "The resistivity times λ is 10.0 × 10⁻¹⁶ Ω m² in the ab plane and 24.6 along c, with a harmonic mean of 12.5."]}, "run_times": {"this_property": ["r²SCAN single point with band energies (10 atoms, 256 k-points, bands at 56 k-points): 26 s on 4 vCPUs (AMD EPYC).", "r²SCAN single point with band energies, 2 runs (10 atoms, 256 k-points): 17 s (bands at 126 k-points) and 36 s (bands at 320 k-points) on 16 vCPUs (AMD EPYC).", "BoltzTraP2, band interpolation and Boltzmann transport, 2 runs (10 atoms, 8 bands): 5 s (56 irreducible k-points) and 5 s (126 irreducible k-points) on 4 vCPUs (Intel Xeon).", "Together these used 17 vCPU-minutes."]}}